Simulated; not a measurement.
{"formula": "La5Sn3", "space_group": "P6_3/mcm", "property": "orbital make-up of the electronic states", "method": {"name": "r²SCAN, with Löwdin's projections of the states", "program": "our DFT code", "known_error": "In our tests on 61 crystals, our DFT code and VASP agreed within 0.05 eV on a centre and 1 point on a share nine times in ten, but another choice of orbitals often changes a share by 10 to 60% of itself, and typically moves a centre by 0.1 eV, or by 0.3 for an early metal's d and 0.7 for a metal's p."}, "notes": ["Our DFT code projects the states on free atoms' orbitals, made orthogonal by Löwdin's method, and our own script averages over energy, so counts and shares are approximate.", "A shell's centre is the mean energy of the middle 80% of its filled states, over all its element's atoms, and its marks are the means around their 10% and 90% points. Its count includes its share of the bonds, so a formally empty shell has one too.", "Energies are from the Fermi level, and states are counted down to −12 eV, or −17 for La 5d, Sn 5s and Sn 5p. A shell may have gaps between its marks, so its centre is a mean and needn't be a level. Weight in a distant band can pull a mark far out, and the centre too.", "Densities of states are of both spins, and are converged to about 5%, except beside narrow peaks and in dips. Those at the Fermi level are averaged over about 0.1 eV, so beside a steep edge they take in its tail.", "The rest of the states lies in shells that aren't named, such as most elements' outer s, or in no orbital, as between the atoms. Most metals' empty p shells aren't projected on, so their neighbours' counts and shares take in part of that weight.", "The d shell of La is wide enough to take in part of the neighbours' states, so its weight in the filled states and at the Fermi level can be too high.", "The f shell of La is empty in the free atom, so its count is mixed in from other states, and its weight in the filled states and at the Fermi level depends much on the projection.", "These states are calculated without spin–orbit coupling, which would split Sn 5p.", "The remaining notes are on the crystal's structure and ground state.", "r²SCAN can give a metal moments that are too large, or that the real one lacks, and can choose the wrong order."], "structure": {"cell": {"a": 9.624, "c": 6.936}, "sites": [["La", "4d", "1/3", "2/3", 0], ["La", "6g", 0.2619, 0, 0.25], ["Sn", "6g", 0.6167, 0, 0.25]], "relaxed_in": "r²SCAN", "starting_structure": "a calculated one from the Materials Project"}, "values": {"filled_shells": {"La 5d": {"electrons_per_atom": 2.0, "centre_eV": -1.43, "lower_mark_eV": -4.9, "upper_mark_eV": -0.3}, "La 4f": {"electrons_per_atom": 0.1, "centre_eV": -1.08, "lower_mark_eV": -3.1, "upper_mark_eV": -0.3}, "Sn 5s": {"electrons_per_atom": 1.4, "centre_eV": -6.86, "lower_mark_eV": -7.3, "upper_mark_eV": -5.9}, "Sn 5p": {"electrons_per_atom": 3.0, "centre_eV": -1.52, "lower_mark_eV": -2.6, "upper_mark_eV": -0.6}}, "states_at_the_fermi_level_per_eV_per_atom": 0.57, "mean_states_per_eV_per_atom_in_ranges_from_the_fermi_level": {"−1.5 to 0 eV": 1.0, "−0.3 to 0 eV": 0.51, "0 to 0.3 eV": 0.67, "0 to 1.5 eV": 1.16}, "shares_at_the_fermi_level_percent": {"La 5d": 81, "Sn 5p": 7, "La 4f": 6, "the rest": 5}, "states_at_the_fermi_level_per_eV_per_atom_of_its_element": {"La 5d": 0.73, "La 4f": 0.055, "Sn 5s": 0.005, "Sn 5p": 0.1}}, "ground_state": {"method": "r²SCAN", "program": "our DFT code", "energy_above_hull_meV_per_atom": 0, "magnetic_order": "ferromagnetic"}, "notes_on_the_results": {"notes": ["Within 1.5 eV of the Fermi level the density of states, per eV and atom and averaged over about 0.1 eV, is highest (2.45) at the upper end of that range. Within 1.5 eV of the Fermi level it is lowest (0.46) at −0.25 eV."]}, "run_times": {"this_property": ["Our DFT code, r²SCAN single point with density of states (16 atoms, 5×5×5 k-mesh, 640-point k-mesh for the density of states, spin-polarised): 94 s on 16 vCPUs (AMD EPYC)."]}}